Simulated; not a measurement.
{"formula": "In2GaPuBr6", "space_group": "R3", "property": "band gap", "method": {"name": "HSE06, without phonons or spin–orbit coupling", "program": "dft", "known_error": "We have no test on such magnets, and in our tests on four magnetic dioxides of actinides HSE06 missed the measured gap by 0.3 eV on average."}, "notes": ["The least direct gap is taken within one spin.", "Spin–orbit coupling, which is left out, splits a partly filled f shell, and may change this gap markedly.", "Coordinates of k are in the reciprocal axes of the conventional cell.", "The remaining notes are on the crystal's structure and ground state.", "A partly filled 5f shell has several states in r²SCAN, and a calculation can end in one that is up to 0.1 eV per atom above the lowest, with another gap and another ranking of the magnetic orders.", "r²SCAN puts the filled 5f levels of plutonium too high and the empty ones too low, so the real gap may be much wider than r²SCAN's, as it was by 1.5 to 2 eV in our tests of three dioxides.", "r²SCAN+rVV10 can choose the wrong magnetic order, or give one to a crystal that really has none."], "caution": "The crystal's structure or ground state is in some doubt; see the notes after the results.", "values": {"band_gap_eV": 2.63, "gap_type": "indirect", "valence_top_at": "zone-boundary point k = (0, 0, 1.5)", "conduction_bottom_at": "zone-boundary point k = (0, 0.5, 1)", "least_direct_gap_eV": 2.69, "least_direct_gap_at": "zone-boundary point k = (0, 0, 1.5)", "band_gap_with_spin_orbit_eV": null}, "structure": {"cell": {"a": 8.164, "c": 18.189}, "sites": [["In", "3a", 0, 0, 0], ["In", "3a", 0, 0, 0.4824], ["Ga", "3a", 0, 0, 0.2263], ["Pu", "3a", 0, 0, 0.7142], ["Br", "9b", -0.003, 0.4028, 0.4575], ["Br", "9b", 0.074, 0.6911, 0.281]], "relaxed_in": "r²SCAN+rVV10", "starting_structure": "a calculated one from the Alexandria database"}, "ground_state": {"method": "r²SCAN+rVV10", "program": "dft", "energy_above_hull_meV_per_atom": 86, "band_gap_eV": 1.05, "band_gap_with_spin_orbit_eV": 0.89, "magnetic_order": "ferromagnetic", "kind_of_order_is_decided_in_this_method": false}, "notes_on_the_results": {"notes": ["Both edges belong to the majority spin.", "HSE06 with spin–orbit coupling isn't set up here for magnets. The change that the coupling makes in r²SCAN+rVV10 would leave a gap of 2.48 eV, but what it does to this partly filled shell there needn't hold in HSE06.", "The remaining notes are on the crystal's structure and ground state.", "The ground state's moments on plutonium are the spins alone, without the orbital moments that spin–orbit coupling brings. The real moments on plutonium, and their order, may be quite different, or they may vanish.", "The magnetic order is undecided, since the lowest states are too close to rank with confidence.", "A distortion to a lower symmetry strains the crystal by up to 0.9% and shifts atoms by up to 0.07 Å, which is averaged out in the structure that is given."]}, "run_times": {"this_property": ["HSE06 single point with band energies, 2 runs (10 atoms, 3×3×3 k-mesh, bands at 7 k-points, spin-polarised): 16 to 17 min each on 16 vCPUs (Intel Xeon).", "PBEsol+U single point, 2 runs (10 atoms, 8 k-points, spin-polarised): 22 to 79 s each on 4 vCPUs (Intel Xeon).", "PBEsol+U search for the lowest filling of the orbitals (10 atoms, 8 k-points, spin-polarised, light settings): 90 s on 4 vCPUs (Intel Xeon).", "Together these used 8.9 vCPU-hours."]}}